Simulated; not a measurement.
{"formula": "Tl2Te", "space_group": "C2/c", "property": "formation and cohesive energy", "units": {"formation energy": "eV per atom", "cohesive energy": "eV per atom"}, "notes": ["The measured volume is a single paper's, mostly at room temperature, and other papers' can differ from it by 1 or 2%.", "These energies are for 0 K, without zero-point motion, and without spin–orbit coupling unless their method names it.", "The starting structure is a measured one from the Crystallography Open Database, with 66 atoms in the primitive cell.", "A method without structure_from relaxed the crystal itself. Its time sums all of its runs on this crystal, with any search of magnetic orders. A method with structure_from starts from that ground state, whose runs its time leaves out, and so does one with relaxed_again_from, which then relaxes the crystal by its own method. Runs on elements and free atoms, which many crystals share, are mostly left out too. Machines differ, so like runs' times can differ severalfold. K-points are counted before symmetry."], "caution": "Some of these results are doubtful; see the notes after them.", "calculated": {"learned potentials": [{"method": "MACE-MPA-0 (a learned potential that was trained on PBE), at its own relaxed structure and not DFT's", "program": "UPET 0.3.1; MACE 0.3.16; ASE 3.30", "values": {"formation energy": -0.318}, "vCPU_hours": 0.74, "longest_run": "The learned potentials MACE-MPA-0, PET-MAD, PET-OMat and PET-OMATPES, relaxation in each (66 atoms): 1.8 min on 4 vCPUs (Intel Xeon)", "time_is_shared_with": ["PET-MAD", "PET-OMATPES", "PET-OMat"]}, {"method": "PET-MAD (a learned potential that was trained on r²SCAN), at its own relaxed structure and not DFT's", "program": "UPET 0.3.1; MACE 0.3.16; ASE 3.30", "values": {"formation energy": -0.392}, "vCPU_hours": 0.74, "longest_run": "The learned potentials MACE-MPA-0, PET-MAD, PET-OMat and PET-OMATPES, relaxation in each (66 atoms): 1.8 min on 4 vCPUs (Intel Xeon)", "time_is_shared_with": ["PET-OMATPES", "PET-OMat", "MACE-MPA-0"]}, {"method": "PET-OMat (a learned potential that was trained on PBE), at its own relaxed structure and not DFT's", "program": "UPET 0.3.1; MACE 0.3.16; ASE 3.30", "values": {"formation energy": -0.32}, "vCPU_hours": 0.74, "longest_run": "The learned potentials MACE-MPA-0, PET-MAD, PET-OMat and PET-OMATPES, relaxation in each (66 atoms): 1.8 min on 4 vCPUs (Intel Xeon)", "time_is_shared_with": ["PET-MAD", "PET-OMATPES", "MACE-MPA-0"]}, {"method": "PET-OMATPES (a learned potential that was trained on r²SCAN), at its own relaxed structure and not DFT's", "program": "UPET 0.3.1; MACE 0.3.16; ASE 3.30", "values": {"formation energy": -0.38}, "vCPU_hours": 0.74, "longest_run": "The learned potentials MACE-MPA-0, PET-MAD, PET-OMat and PET-OMATPES, relaxation in each (66 atoms): 1.8 min on 4 vCPUs (Intel Xeon)", "time_is_shared_with": ["PET-MAD", "PET-OMat", "MACE-MPA-0"]}], "the local density approximation": [{"method": "LDA", "program": "our DFT code", "notes": ["Its PAW files were made for PBE, and in tests two programs' LDA formation energies typically differed by 0.01 eV per atom, and by 0.02 in oxides."], "values": {"formation energy": -0.222}, "volume_above_measured_percent": -7.0, "vCPU_hours": 5.0, "longest_run": "Our DFT code, LDA single point with band energies (66 atoms, 12 k-points, bands at 48 k-points): 4.8 min on 16 vCPUs (Intel Xeon)"}], "GGAs": [{"method": "AM05", "program": "VASP 6.6.1", "values": {"formation energy": -0.257}, "volume_above_measured_percent": 1.9}, {"method": "BLYP", "program": "our DFT code", "caution": "Some of these results are doubtful; see the notes after them.", "values": {"formation energy": -0.376}, "volume_above_measured_percent": 34.9, "vCPU_hours": 3.5, "longest_run": "Our DFT code, BLYP relaxation (66 atoms, 12 k-points, 14 steps): 3.3 min on 16 vCPUs (AMD EPYC)"}, {"method": "PBE", "program": "VASP 6.6.1", "values": {"formation energy": -0.299}, "volume_above_measured_percent": 10.7}, {"method": "PBE", "program": "our DFT code", "values": {"formation energy": -0.299}, "volume_above_measured_percent": 10.8, "vCPU_hours": 2.1, "longest_run": "Our DFT code, PBE relaxation (66 atoms, 9 k-points, 7 steps): 1.9 min on 16 vCPUs (Intel Xeon)"}, {"method": "PBEsol", "program": "our DFT code", "values": {"formation energy": -0.244}, "volume_above_measured_percent": -2.0, "vCPU_hours": 4.5, "longest_run": "Our DFT code, PBEsol single point with band energies (66 atoms, 12 k-points, bands at 48 k-points): 4.7 min on 16 vCPUs (Intel Xeon)"}, {"method": "PBEsol", "program": "VASP 6.6.1", "values": {"formation energy": -0.244}, "volume_above_measured_percent": -2.0}, {"method": "revPBE", "program": "our DFT code", "caution": "Some of these results are doubtful; see the notes after them.", "values": {"formation energy": -0.336}, "volume_above_measured_percent": 21.4, "vCPU_hours": 3.6, "longest_run": "Our DFT code, revPBE relaxation (66 atoms, 9 k-points, 7 steps): 2.3 min on 16 vCPUs (Intel Xeon)"}, {"method": "RPBE", "program": "our DFT code", "caution": "Some of these results are doubtful; see the notes after them.", "values": {"formation energy": -0.344}, "volume_above_measured_percent": 27.2, "vCPU_hours": 3.3, "longest_run": "Our DFT code, RPBE relaxation (66 atoms, 12 k-points, 12 steps): 3.6 min on 16 vCPUs (AMD EPYC)"}], "GGAs with dispersion forces": [{"method": "BEEF-vdW", "program": "VASP 6.6.1", "values": {"formation energy": -0.328}, "volume_above_measured_percent": 16.5}, {"method": "optB86b-vdW", "program": "VASP 6.6.1", "values": {"formation energy": -0.278}, "volume_above_measured_percent": 2.1}, {"method": "optB88-vdW", "program": "VASP 6.6.1", "values": {"formation energy": -0.301}, "volume_above_measured_percent": 6.1}, {"method": "PBE+D3", "program": "our DFT code", "values": {"formation energy": -0.266}, "volume_above_measured_percent": 0.9, "vCPU_hours": 4.7, "longest_run": "Our DFT code, PBE+D3 single point with band energies (66 atoms, 12 k-points, bands at 15 k-points): 3.1 min on 16 vCPUs (Intel Xeon)"}, {"method": "rev-vdW-DF2", "program": "VASP 6.6.1", "values": {"formation energy": -0.279}, "volume_above_measured_percent": 3.4}, {"method": "revPBE+D3", "program": "our DFT code", "values": {"formation energy": -0.262}, "volume_above_measured_percent": -0.2, "vCPU_hours": 5.6, "longest_run": "Our DFT code, revPBE+D3 single point with band energies (66 atoms, 12 k-points, bands at 48 k-points): 5.9 min on 16 vCPUs (Intel Xeon)"}, {"method": "rVV10", "program": "VASP 6.6.1", "values": {"formation energy": -0.279}, "volume_above_measured_percent": 7.5}, {"method": "vdW-DF-cx", "program": "VASP 6.6.1", "values": {"formation energy": -0.26}, "volume_above_measured_percent": -1.2}, {"method": "vdW-DF2", "program": "VASP 6.6.1", "caution": "Some of these results are doubtful; see the notes after them.", "values": {"formation energy": -0.362}, "volume_above_measured_percent": 25.0}, {"method": "vdW-DF3-opt2", "program": "VASP 6.6.1", "values": {"formation energy": -0.273}, "volume_above_measured_percent": 2.1}, {"method": "BEEF-vdW, with its ensemble's spread", "program": "VASP 6.6.1", "relaxed_again_from": "r²SCAN+rVV10", "uncertainty_of_the_calculation": {"formation energy": 0.1}, "values": {"formation energy": -0.328}}], "meta-GGAs": [{"method": "LAK", "program": "VASP 6.6.1", "values": {"formation energy": -0.403}, "volume_above_measured_percent": 21.8}, {"method": "MS2", "program": "VASP 6.6.1", "values": {"formation energy": -0.245}, "volume_above_measured_percent": -1.6}, {"method": "OFR2", "program": "VASP 6.6.1", "notes": ["In our tests this functional took one or more elements, which it isn't run on, to energies that seem too low by over 0.1 eV per atom. A compound could do the same."], "values": {"formation energy": -0.317}, "volume_above_measured_percent": 0.7}, {"method": "r²SCAN", "program": "our DFT code", "values": {"formation energy": -0.365, "cohesive energy": 2.51}, "volume_above_measured_percent": 6.7, "vCPU_hours": 2.9, "longest_run": "Our DFT code, r²SCAN single point with band energies (66 atoms, 12 k-points, bands at 37 k-points): 2.3 min on 16 vCPUs (AMD EPYC)"}, {"method": "r²SCAN", "program": "VASP 6.6.1", "values": {"formation energy": -0.368, "cohesive energy": 2.51}, "volume_above_measured_percent": 6.6}, {"method": "r²SCAN+D3", "program": "our DFT code", "values": {"formation energy": -0.351}, "volume_above_measured_percent": 2.5, "vCPU_hours": 3.9, "longest_run": "Our DFT code, r²SCAN+D3 single point (66 atoms, 9 k-points, spin-polarised): 2.4 min on 16 vCPUs (Intel Xeon)"}, {"method": "r²SCAN+D4", "program": "our DFT code", "values": {"formation energy": -0.356}, "volume_above_measured_percent": 3.8, "vCPU_hours": 3.2, "longest_run": "Our DFT code, r²SCAN+D4 relaxation (66 atoms, 12 k-points, 7 steps): 4.2 min on 16 vCPUs (Intel Xeon)"}, {"method": "r²SCAN+rVV10", "program": "our DFT code", "values": {"formation energy": -0.342, "cohesive energy": 2.75}, "volume_above_measured_percent": 1.4, "vCPU_hours": 5.5, "longest_run": "Our DFT code, r²SCAN+rVV10 single point with band energies (66 atoms, 12 k-points, bands at 30 k-points): 3.6 min on 16 vCPUs (Intel Xeon)"}, {"method": "SCAN", "program": "VASP 6.6.1", "values": {"formation energy": -0.294}, "volume_above_measured_percent": 4.3}, {"method": "r²SCAN+rVV10, corrected for spin–orbit coupling", "program": "our DFT code", "structure_from": "r²SCAN+rVV10", "spin_orbit_shift_from": {"formation energy": "r²SCAN+rVV10+SOC in our DFT code", "cohesive energy": "r²SCAN+rVV10+SOC in our DFT code"}, "values": {"formation energy": -0.282}, "vCPU_hours": 0.8, "longest_run": "Our DFT code, r²SCAN+rVV10+SOC single point with band energies (66 atoms, 9 k-points, bands at 13 k-points): 3.0 min on 16 vCPUs (AMD EPYC)"}, {"method": "r²SCAN, corrected for spin–orbit coupling", "program": "our DFT code", "structure_from": "r²SCAN", "spin_orbit_shift_from": {"formation energy": "r²SCAN+SOC in our DFT code", "cohesive energy": "r²SCAN+SOC in our DFT code"}, "values": {"formation energy": -0.303}, "vCPU_hours": 2.5, "longest_run": "Our DFT code, r²SCAN+SOC single point with band energies (66 atoms, 9 k-points, bands at 11 k-points): 9.5 min on 16 vCPUs (Intel Xeon)"}], "hybrid functionals": [{"method": "B3LYP", "program": "our DFT code", "caution": "Some of these results are doubtful; see the notes after them.", "values": {"formation energy": -0.417}, "volume_above_measured_percent": 24.8, "vCPU_hours": 17, "longest_run": "Our DFT code, B3LYP single point with band energies (66 atoms, 3 k-points, bands at 3 k-points): 7.5 min on 32 vCPUs (Intel Xeon)"}, {"method": "HSE06", "program": "our DFT code", "values": {"formation energy": -0.342}, "volume_above_measured_percent": 7.7, "vCPU_hours": 14, "longest_run": "Our DFT code, HSE06 single point with band energies (66 atoms, 4 k-points, bands at 3 k-points): 7.3 min on 32 vCPUs (Intel Xeon)"}, {"method": "HSE06+D3", "program": "our DFT code", "values": {"formation energy": -0.297}, "volume_above_measured_percent": -4.7, "vCPU_hours": 15, "longest_run": "Our DFT code, HSE06+D3 relaxation (66 atoms, 3 k-points, 6 steps): 6.1 min on 32 vCPUs (Intel Xeon)"}, {"method": "HSEsol", "program": "our DFT code", "values": {"formation energy": -0.301}, "volume_above_measured_percent": -0.6, "vCPU_hours": 400, "longest_run": "Our DFT code, HSEsol single point with band energies, unfinished (66 atoms, 4 k-points, bands at 3 k-points): 10 h on 32 vCPUs (AMD EPYC)"}, {"method": "PBE0", "program": "our DFT code", "values": {"formation energy": -0.363}, "volume_above_measured_percent": 7.6, "vCPU_hours": 15, "longest_run": "Our DFT code, PBE0 single point with band energies (66 atoms, 4 k-points, bands at 2 k-points): 7.5 min on 32 vCPUs (Intel Xeon)"}, {"method": "r²SCAN0", "program": "our DFT code", "values": {"formation energy": -0.415}, "volume_above_measured_percent": 6.6, "vCPU_hours": 19, "longest_run": "Our DFT code, r²SCAN0 relaxation (66 atoms, 3 k-points, 6 steps): 12 min on 32 vCPUs (Intel Xeon)"}, {"method": "r²SCANh", "program": "our DFT code", "values": {"formation energy": -0.386}, "volume_above_measured_percent": 6.7, "vCPU_hours": 13, "longest_run": "Our DFT code, r²SCANh relaxation (66 atoms, 3 k-points, 6 steps): 6.4 min on 32 vCPUs (AMD EPYC)"}, {"method": "HSE06, corrected for spin–orbit coupling", "program": "our DFT code", "structure_from": "HSE06", "spin_orbit_shift_from": {"formation energy": "r²SCAN+SOC in our DFT code"}, "values": {"formation energy": -0.28}, "vCPU_hours": 7.7, "longest_run": "Our DFT code, HSE06+SOC single point (66 atoms, 4 k-points): 22 min on 16 vCPUs (Intel Xeon)"}]}, "without_a_value": [{"methods": ["HSE06 in VASP"], "why": "Our set-up doesn't run it: That cell is over our size limit for HSE06, which counts the cell's volume and its electrons."}, {"methods": ["r²SCAN in ABINIT"], "why": "It gave no result. The electrons did not reach self-consistency."}, {"methods": ["revTPSS in VASP", "r²SCAN-L in VASP"], "why": "It gave no result. It was stopped before it finished."}, {"methods": ["AFQMC on cohesion"], "why": "Our set-up doesn't run it: Its cell has over 96 electrons to be walked, which is too many for the memory that a run is given here, in the larger basis that a cohesive energy needs."}, {"methods": ["diffusion Monte Carlo on cohesion"], "why": "Our set-up doesn't run it: This tool has no energy for a free atom of Tl."}, {"methods": ["the RPA on formation and cohesion"], "why": "Our set-up doesn't run it: For the cell of this crystal, with 66 atoms in 2300 Å³, one of the RPA's runs could outlast the 20 hours on 32 vCPUs that a run is given here. The time also goes by a cell's electrons and its symmetry."}], "notes_on_the_results": {"notes_on_several_methods": [{"methods": ["BLYP", "revPBE", "RPBE", "vdW-DF2", "B3LYP"], "note": "Its relaxation moved far from the starting structure, so its bonding may differ from the real crystal's."}]}}